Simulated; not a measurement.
{"formula": "KCoO2", "space_group": "P4/nmm", "property": "electric field gradients and quadrupole couplings", "method": {"name": "r²SCAN+U (U = 2.3 eV on Co)", "program": "dft", "known_error": "In our tests on 74 crystals, none a known magnet or with a U, 83 quadrupole couplings lay typically 10% from the measured ones, but small ones can be far off, and in four salts with nearly degenerate d orbitals Fe's Mössbauer splittings were mostly 1.6 to 3 times too large."}, "notes": ["The gradients are for atoms at rest. Vzz is the tensor's principal value of largest size. A coupling is the size of eQVzz/h, for the isotope's tabulated quadrupole moment Q (Stone, IAEA, INDC(NDS)-0833, 2021). A site's number counts its element's sites in the structure's order.", "The gradients are those of the magnetic state, whose order, uneven filling of the orbitals or slight distortion can give a site a gradient or an asymmetry that the structure's symmetry forbids. Where it makes a site's atoms differ, the largest is given. An NQR line leaves out the hyperfine field of that order, which would split it.", "The remaining notes are on the crystal's structure and ground state.", "In our tests on oxides, the gap in r²SCAN with a U missed measured ones by 0.5 eV on average, and was about as often too wide as too narrow.", "r²SCAN+U can choose the wrong magnetic order, or give one to a crystal that really has none."], "caution": "The crystal's structure or ground state is in some doubt; see the notes after the results.", "values": {"sites": {"K": {"Vzz_1e21_V_per_m2": 2.67, "asymmetry": 0.02, "isotope": "39K", "quadrupole_coupling_size_MHz": 3.9, "highest_NQR_line_MHz": 1.95}, "Co": {"Vzz_1e21_V_per_m2": 12.7, "asymmetry": 0.07, "Vzz_axis": "along c (towards a neighbouring O)", "isotope": "59Co", "quadrupole_coupling_size_MHz": 129, "highest_NQR_line_MHz": 27.7}, "O1": {"Vzz_1e21_V_per_m2": -1.58, "asymmetry": 0.14, "isotope": "17O", "quadrupole_coupling_size_MHz": 0.976, "highest_NQR_line_MHz": 0.292}, "O2": {"Vzz_1e21_V_per_m2": 2.32, "asymmetry": 0.03, "isotope": "17O", "quadrupole_coupling_size_MHz": 1.43, "highest_NQR_line_MHz": 0.43}}}, "structure": {"origin_choice": 2, "cell": {"a": 3.796, "c": 7.925}, "sites": [["K", "2c", 0.25, 0.25, 0.3436], ["Co", "2c", 0.25, 0.25, 0.9087], ["O", "2a", 0.75, 0.25, 0], ["O", "2c", 0.25, 0.25, 0.6899]], "relaxed_in": "r²SCAN+U (U = 2.3 eV on Co)", "starting_structure": "a measured one from the Crystallography Open Database"}, "ground_state": {"method": "r²SCAN+U", "program": "dft", "energy_above_hull_meV_per_atom": 0, "magnetic_order": "antiferromagnetic", "kind_of_order_is_decided_in_this_method": false}, "notes_on_the_results": {"notes": ["By Löwdin's projections, Co's d orbitals hold 7.04 electrons, and dxy + dx²−y² − (dxz + dyz)/2 − dz² is +0.58, with z along the axis of Vzz. These counts move charge from anions to cations, so they compare only between sites with like neighbours, and to about 0.03 electron. A positive imbalance makes Vzz more positive, but uneven p orbitals, which aren't counted, often outweigh it.", "The remaining notes are on the crystal's structure and ground state.", "An atom of Co has a shortest bond of 1.73 Å, against 1.91 in the starting structure.", "The magnetic order is undecided, since the states that were compared may fill their orbitals differently.", "The electrons with a U may settle in several states, and this is the lowest that a search found in this cell."]}, "run_times": {"this_property": ["r²SCAN+U single point with electric field gradients (16 atoms, 200 k-points, spin-polarised): 14 s on 16 vCPUs (AMD EPYC).", "r²SCAN+U single point (16 atoms, 200 k-points, spin-polarised): 15 s on 16 vCPUs (AMD EPYC).", "Together these used 7.7 vCPU-minutes."]}}